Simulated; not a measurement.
{"formula": "CuInGeSe4", "space_group": "I-4", "property": "point defect", "of": {"defect": "Se vacancy"}, "method": {"name": "HSE06 supercell at one k-point, with the atoms held where r²SCAN+rVV10 left them after a search in PBEsol, and corrected for its size", "program": "VASP 6.6.1, with our DFT code for the band gap and the permittivities, and pydefect 0.10.1 for the correction", "known_error": "Seven anion vacancies' levels were 0.5 eV from measured ones on average."}, "notes": ["Charges from +2 to −2 were calculated, in a supercell of 56 atoms whose images lie 11.5 Å apart. There, at one mean-value k-point, away from Γ, VASP relaxed 15 defect structures with PBEsol, and then, with r²SCAN+rVV10, the best at each charge that the defect held. A relaxation stops, often at its first step in the second functional, once it is predicted to gain under 4 meV more in the first or 8 meV in the second, and that gain is counted. One that runs out of steps may have up to 50 meV left. The size correction (after Kumagai and Oba) uses a static permittivity of 10.7 to 11.8 by axis.", "Only the nearest neighbours are listed, so longer bonds may be left out.", "The remaining notes are on the crystal's structure and ground state.", "r²SCAN+rVV10 puts Cu's and Ag's filled d levels too high, so such a compound's gap is typically 0.6 to 1.1 eV too narrow, and can close."], "caution": "Some of these results are doubtful; see the notes after them.", "structure": {"cell": {"a": 5.744, "c": 10.655}, "sites": [["Cu", "2a", 0, 0, 0], ["In", "2b", 0, 0, 0.5], ["Ge", "2c", 0, 0.5, 0.25], ["Se", "8g", 0.2372, 0.232, 0.137]], "relaxed_in": "r²SCAN+rVV10", "starting_structure": "a calculated one from the Materials Project"}, "values": {"host_band_gap_eV": 1.74, "stable_charges": [2, 0, -1, -2], "transition_levels": [{"charges": "+2/0", "above_valence_band_eV": 0.13, "below_conduction_band_eV": 1.61}, {"charges": "0/-1", "above_valence_band_eV": 1.54, "below_conduction_band_eV": 0.19}, {"charges": "-1/-2", "above_valence_band_eV": 1.62, "below_conduction_band_eV": 0.12}]}, "ground_state": {"method": "r²SCAN+rVV10", "program": "our DFT code", "energy_above_hull_meV_per_atom": 0, "magnetic_order": "none"}, "notes_on_the_results": {"notes": ["VASP then ran HSE06 on five of the defect's structures and on the perfect cell, with the atoms held. Those are the states that were stable in r²SCAN or might become so, and the hybrid hasn't tested any other charge. The valence-band top is the perfect cell's highest level, moved by r²SCAN's step from its k-point to the true top, and the gap of 1.7 eV is HSE06's by our DFT code.", "As the Fermi level rises through the gap, the defect's charge goes from +2 to 0, then −1, then −2. (+2/0) lies 0.13 eV above the valence-band top and 1.61 eV below the conduction-band bottom. It takes more than one electron at once (negative U), and there the charge +1 lies 0.57 eV higher. (0/−1) lies 1.54 eV above the valence-band top and 0.19 eV below the conduction-band bottom. (−1/−2) lies 1.62 eV above the valence-band top and 0.12 eV below the conduction-band bottom.", "Counting from the valence-band top, the study from r²SCAN+rVV10's energies, in the same gap, has (+2/0) at 0.11 eV; (0/−1) at 1.41 eV; (−1/−2) at 1.52 eV.", "At a charge of +2, one In atom nearby moves 1.3 Å away from the site, and then has 3 Se at 2.55 to 2.60 Å and 1 Cu at 3.08 Å. At a charge of 0, its nearest Ge (at first 2.38 Å away) moves about 0.3 Å inwards, its nearest Cu (at first 2.40 Å away) moves about 0.65 Å outwards, and its nearest In (at first 2.60 Å away) moves about 0.5 Å inwards. At a charge of −1, with one unpaired electron and 67% of the atoms' spin on one In, one Ge and two Se, its nearest Ge (at first 2.38 Å away) moves about 0.35 Å inwards, its nearest Cu (at first 2.40 Å away) moves about 0.5 Å outwards, and its nearest In (at first 2.60 Å away) moves about 0.65 Å inwards. At a charge of −2, one In atom nearby moves 1.3 Å towards the site, and then has 1 Cu at 2.73 Å, 3 Se at 2.79 to 3.23 Å and 1 Ge at 3.09 Å.", "That near the valence-band top, and at so high a charge, (+2/0) may not lie in the gap at all, given the error of the correction for the cell's size. That near the conduction-band bottom, and at so high a charge, (−1/−2) may not lie in the gap at all, given the error of the correction for the cell's size.", "The charge −1 is stable by only 0.04 eV, which is within this method's error, so it may not be stable at all.", "Another form of this crystal is 2 meV per atom lower, so this one may be unstable to a distortion that this supercell can't hold."]}, "run_times": {"this_property": ["Our DFT code, r²SCAN single point, 2 runs (7 atoms): 8 s (4×4×4 k-mesh) and 12 s (245 k-points) on 4 vCPUs (AMD EPYC).", "Our DFT code, r²SCAN single point with band energies, 3 runs (7 atoms): from 7 s (4×4×4 k-mesh, bands at 3 k-points) to 14 s (4×4×4 k-mesh, bands at 62 k-points) on 4 vCPUs (AMD EPYC), summing to 28 s.", "Our DFT code, HSE06 single point with band energies (7 atoms, 5×5×5 k-mesh, bands at 2 k-points): 84 s on 16 vCPUs (AMD EPYC).", "Our DFT code, r²SCAN DFPT Γ-point phonons, permittivity and Born charges with their ground state (7 atoms, 128 k-points, 9×9×9 k-mesh for the density and further k-points of its own for the field's response): 6.8 min on 4 vCPUs (Intel Xeon 6975P-C).", "pydefect, finite-size charge corrections, 18 runs: 2 to 3 s each on 4 vCPUs, summing to 43 s.", "Its runs, timed or not, include those on the perfect crystal, and the semilocal search for the defect's structures."]}}